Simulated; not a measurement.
{"formula": "BaCu", "space_group": "R-3m", "property": "electric field gradients and quadrupole couplings", "method": {"name": "r²SCAN+rVV10", "program": "dft", "known_error": "In our tests on 74 crystals, 83 quadrupole couplings of various elements lay typically 10% from the measured ones, and within 25% four times in five, though small ones can be far off."}, "notes": ["The gradients are for atoms at rest. Vzz is the tensor's principal value of largest size. A coupling is the size of eQVzz/h, for the isotope's tabulated quadrupole moment Q (Stone, IAEA, INDC(NDS)-0833, 2021)."], "caution": "Some of these results are doubtful; see the notes after them.", "values": {"sites": {"Ba": {"Vzz_1e21_V_per_m2": -3.16, "asymmetry": 0.0, "isotope": "137Ba", "quadrupole_coupling_size_MHz": 18.0, "highest_NQR_line_MHz": 9.0}, "Cu": {"Vzz_1e21_V_per_m2": 5.39, "asymmetry": 0.0, "Vzz_axis": "along c", "isotope": "63Cu", "quadrupole_coupling_size_MHz": 28.7, "highest_NQR_line_MHz": 14.3}}}, "structure": {"cell": {"a": 4.419, "c": 24.69}, "sites": [["Ba", "6c", 0, 0, 0.0837], ["Cu", "6c", 0, 0, 0.3332]], "relaxed_in": "r²SCAN+rVV10", "starting_structure": "a calculated one from the Alexandria database"}, "ground_state": {"method": "r²SCAN+rVV10", "program": "dft", "energy_above_hull_meV_per_atom": 0, "magnetic_order": "none"}, "notes_on_the_results": {"notes": ["By Löwdin's projections, Cu's d orbitals hold 9.78 electrons, and dxy + dx²−y² − (dxz + dyz)/2 − dz² is 0.00, with z along the axis of Vzz. These counts move charge from anions to cations, so they compare only between sites with like neighbours, and to about 0.03 electron. A positive imbalance makes Vzz more positive, but uneven p orbitals, which aren't counted, often outweigh it.", "At Ba, a coarser mesh of k-points may change the gradient by up to a quarter, or by 0.04 × 10²¹ V/m² where it is small."]}, "run_times": {"this_property": ["r²SCAN+rVV10 single point with electric field gradients, 2 runs (4 atoms): 12 s (3,200 k-points) and 24 s (8,000 k-points) on 16 vCPUs (AMD EPYC).", "r²SCAN+rVV10 single point (4 atoms, 1,728 k-points): 30 s on 4 vCPUs (AMD EPYC).", "Together these used 12 vCPU-minutes."]}}